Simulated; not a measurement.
{"formula": "Ba3AlF9", "space_group": "Pnma", "property": "lattice thermal conductivity", "of": {"temperature_K": 600}, "method": {"name": "the phonons' Boltzmann equation with three-phonon, four-phonon and isotope scattering, and wave-like tunnelling between branches, on forces from r²SCAN", "program": "The DFT code, phono3py 4.13 and FourPhonon 1.3, with our own scripts for the force constants", "known_error": "In our tests near 300 K, some in PBEsol, crystals that were too anharmonic for this method or had imaginary modes came out at 0.3 to 4 times the measured value."}, "notes": ["An element's sites are numbered in the order in which the structure lists them.", "Wavevectors q are in the reciprocal axes of the conventional cell.", "The remaining notes are on the crystal's structure and ground state.", "The gap of a halide in r²SCAN is typically 25 to 35% too narrow, by our tests."], "caution": "Some of these results are doubtful; see the notes after them.", "structure": {"cell": {"a": 10.072, "b": 5.543, "c": 14.835}, "sites": [["Ba", "4c", 0.053, 0.25, 0.1015], ["Ba", "4c", 0.1699, 0.25, 0.5429], ["Ba", "4c", 0.2653, 0.25, 0.8202], ["Al", "4c", 0.4788, 0.25, 0.1682], ["F", "4c", 0.1381, 0.25, 0.275], ["F", "4c", 0.3281, 0.25, 0.1011], ["F", "4c", 0.3601, 0.25, 0.6523], ["F", "8d", 0.0458, 0.0179, 0.4071], ["F", "8d", 0.0812, 0.5192, 0.7413], ["F", "8d", 0.1491, 0.0032, 0.9567]], "relaxed_in": "r²SCAN", "starting_structure": "a measured one from the Crystallography Open Database"}, "values": {"conductivity_W_per_m_K": null}, "ground_state": {"method": "r²SCAN", "program": "dft", "energy_above_hull_meV_per_atom": 8, "magnetic_order": "none"}, "notes_on_the_results": {"notes": ["The conductivity isn't settled, since at 600 K the calculated widths of its phonons are on average 30.9% of their frequencies, counting none as over 100%, and we trust this perturbation theory only up to 8%. Without four-phonon scattering, whose calculated rates are unsure once they are so high, the mean width would be 16.2%. The fitted force constants give no imaginary phonon.", "The solution itself came to 0.52 W/(m K), as a mean over directions. That and the figures below may be far off, and count as no values. In our tests, crystals that were too anharmonic mostly came out at 0.4 to 0.9 times their measured conductivities, but CuI at 4 times. The force constants were fitted to the forces in 36 randomly displaced supercells, with Born charges found by perturbation theory with r²SCAN.", "By direction, the solution came to 0.46 W/(m K) along a, 0.61 along b and 0.49 along c.", "The heat capacity is 2.50 MJ/(m³ K). In displacements as large as classical thermal motion's, the cubic forces are 26% of the harmonic ones. The strongest bonds set that figure, which says little of a loosely held atom. Over all the modes, most of which carry little heat, the phonons' widths are on average 30.9% of their frequencies, and would be 16.2% without four-phonon scattering. Four-phonon collisions make 42% of the scattering of those that carry the heat.", "Half of the heat is carried by phonons below 181 cm⁻¹, and nine tenths below 580, in a spectrum that reaches 659 and whose widest gap runs from 430 to 531. Half is carried by free paths of over 0.23 nm, in modes that hold 5.5% of the heat capacity. Half is carried by phonons that are faster than 1.2 km/s, and half by those that live longer than 0.19 ps. These medians follow whichever modes still carry the heat, so more scattering can raise them.", "By frequency, in steps of 100 cm⁻¹ from zero, the shares of the heat are 39, 14, 19, 11, 6, 4 and 7%. By branch, counted from the lowest at each wavevector, the first 6 carry 4, 8, 5, 4, 1 and 1%, and the other 150 together 78%.", "These are the 8 modes with the largest shares of the heat on this mesh of 63 wavevectors, each with its number of equivalent wavevectors, its frequency, speed and lifetime, and their joint share: branch 8 at q = (1/3, 0, 0), ×2, 45 cm⁻¹, 3.4 km/s, 0.47 ps, 3.1%; branch 4 at q = (0, 1/7, 0), ×2, 34 cm⁻¹, 3.6 km/s, 0.54 ps, 3.0%; branch 3 at q = (0, 0, 1/3), ×2, 18 cm⁻¹, 2.3 km/s, 1.6 ps, 3.0%; branch 11 at q = (1/3, 0, 1/3), ×4, 55 cm⁻¹, 3.0 km/s, 0.36 ps, 3.0%; branch 2 at q = (1/3, 1/7, 0), ×4, 29 cm⁻¹, 1.9 km/s, 0.78 ps, 2.5%; branch 2 at q = (1/3, 0, 0), ×2, 26 cm⁻¹, 2.2 km/s, 0.69 ps, 2.0%; branch 3 at q = (1/3, 1/7, 1/3), ×8, 36 cm⁻¹, 2.0 km/s, 0.16 ps, 1.0%; branch 9 at q = (1/3, 0, 1/3), ×4, 51 cm⁻¹, 1.5 km/s, 0.76 ps, 1.0%. The modes nearest Γ also stand for the longer waves that the mesh misses, so their shares, and those of the lowest frequencies, depend on the mesh. The four-phonon rates are sampled at random, so the lifetime and share of a mode that is scattered mostly that way can be far off.", "It would be 24% higher without four-phonon scattering, the same with one isotope of each element, and the same by relaxation times, which treat every collision as resisting the flow. Tunnelling between modes gives 87% of it, or 0.45 W/(m K), which is left out of the shares of the heat above. In grains of 100 nm, whose walls scatter every phonon, it is 0.52 W/(m K), or 100% as much. That includes 0.45 W/(m K) of tunnelling, which was calculated again with the walls' scattering added to the modes' widths. Of the heat in those grains, tunnelling aside, half is carried below 182 cm⁻¹ and nine tenths below 580, and the lowest three branches carry 16%. With tunnelling, the conductivity within such a grain is 0.46 W/(m K) along a, 0.61 along b and 0.49 along c. Tunnelling isn't calculated again for the mean values without four-phonon scattering and with one isotope of each element, but is held at 0.45 W/(m K).", "By the fitted force constants, the lowest optical mode at Γ is 17 cm⁻¹, moving the atoms mostly along b, with 68% of its kinetic energy on Ba (37% on Ba1 and 16% on Ba2) and 32% on F (14% on F5); and the lowest mode of the waves that double the cell, at q = (0, 0, 1/2), is 13 cm⁻¹, moving the atoms mostly along b, with 73% of its kinetic energy on Ba (36% on Ba1 and 20% on Ba2) and 26% on F. Under 40 cm⁻¹ the fit can be off by tens of cm⁻¹, and can hide a weak instability. A mode can be low because its atoms are heavy, so these shares needn't show which atom is held most loosely.", "At 600 K its phonons are strongly damped. Heat then also shifts their frequencies, which is left out, and can change the value by a third or more.", "A separate calculation of its harmonic spectrum, by frozen waves, found no imaginary mode at its own wavevectors."]}, "run_times": {"this_property": ["Drawing of randomly displaced supercells: 4 s on 4 vCPUs (Intel Xeon).", "r²SCAN single point, 40 runs: from 18 s (156 atoms, 2 k-points) to 72 s (156 atoms, 2×2×2 k-mesh) on 16 vCPUs, summing to 24 min.", "r²SCAN DFPT permittivity and Born charges with their ground state (52 atoms, 12 k-points, further k-points of its own for the field's response): 57 s on 16 vCPUs (AMD EPYC).", "phono3py and FourPhonon, phonon Boltzmann transport with three-phonon scattering and randomly sampled four-phonon processes, after a fit of force constants to given forces (52 atoms, 63 three-phonon q-points): 9.0 min on 16 vCPUs (AMD EPYC).", "Together these used 9.1 vCPU-hours."]}}